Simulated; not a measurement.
{"film": "amorphous In–Mg–Zn oxide (In:Mg:Zn = 3:1:2)", "defect": "an oxygen vacancy", "series": "Oxygen vacancies in amorphous In–Mg–Zn oxide (In:Mg:Zn = 3:1:2), from site to site", "method": "Plane-wave PAW DFT in our DFT code, at the one k-point (¼, ¼, ¼) and at the film's own fixed lattice. r²SCAN found the structures, with the middle of a smooth cutoff at 330 eV in the searches and then at 540 eV. HSE06, DD-PBE0 and HISS are single points at those structures, at 510 eV. DD-PBE0 has 1/ε∞ = 0.265 of exact exchange, by the film's calculated ε∞, and HISS is a double range-separated hybrid. An even number of electrons was relaxed without spin, and then tested for a lower magnetic state in r²SCAN, but in the hybrids only at saddles with a narrow gap. \"HSE06, relaxed\" is no single point, but has each structure converged again in HSE06. At each charge DFT relaxed starting structures about the site, and for a full shell that stayed there a learned potential proposed more. The lowest form at the site was taken, which needn't be the lowest in the cell. Where hops were searched, it then settled, step by step, into any lower minimum that it reaches with its electrons kept, either over less than 0.2 eV or, if that minimum is no hop away, by a way no higher than its lowest hop. Values are for the settled form unless they say otherwise. A vacancy lies at that O site of the perfect film which is left over when all O are matched to those by the least movement, so it can move while trapped electrons stay on some of the same metals. An ionised one often settles at another site, and its main level then includes that move. Annealing, which wasn't done, would let an ionised one find lower sites and the glass close up further about it, and so raise its levels. Where no other start held two electrons, some moved metals or an O by 1 to 3 Å to make room for them, and how fast such a form arises is unknown. A formation energy has the Fermi level at the conduction edge, counts O from ½O₂ and H from ½H₂ at rest, and has Kumagai and Oba's correction for a charge's images. A level (q/q′) is the Fermi level at which those charges tie. Levels are counted from the same method's conduction edge in the perfect cell, with its atoms at rest, so a negative one is in the gap and a positive one in the band. That edge is at Γ, from a 2×2×2 mesh. Electrons that spread over more than a quarter of the atoms are the band's, and give no value. Atoms' shares and charges, lengths and harmonic wavenumbers are r²SCAN's. A free energy adds the ideal gas and three modes for each atom that comes or goes, and no other change in the film's vibrations or edges. To see whether the glass itself had relaxed, each full shell's form was undone, with any missing O put back in the best of up to 25 holes. A form one hop away wasn't, and may include such a gain. It's the end of one of the lowest few hops, and others may end lower. A metal counts as bonded to O and to H within 2.65 and 2.45 Å for In, 2.65 and 2.45 Å for Mg and 2.5 and 2.25 Å for Zn. A bond to O is broken or made if it passes that by 0.15 Å on both sides. Coordinates are in Å from the O, the vacant site, the H or the middle of two H.", "film's_making": "The film is modelled by 6 cubic and periodic cells of 162 atoms, with no surface and no hydrogen of their own. They're fully oxidised (In at +3, Mg at +2, Zn at +2), so no cation dopes them, and they have no carriers. A learned potential cooled each from a melt, at 30 K/ps from 1,900 to 700 K, at no pressure. Its cations began mixed at random, and cells so small can't show whether they would separate. 1 more of this film's cells was dropped for beginning to crystallise. r²SCAN relaxed the cells to zero pressure, though a cube keeps a shear stress, mostly of 1 to 2 GPa, and aged them: it put a vacancy (neutral, and +2) or a proton at each O, or a hydride beside each metal atom, relaxed, undid that and relaxed again, and kept forms that were over 0.04 eV lower with no O–O or metal–metal bond. A wider search can still find lower ones. A sputtered or ALD film isn't made so, and its structure may differ.", "known_errors": "A random sample of defects was repeated, across some tens of amorphous oxides of In or Sn with various other cations. At the same structures, 34 r²SCAN levels differed in VASP by 0.03 eV, and 70 formation energies by 0.05 (root mean squares; 2 and 4% of the gap). From each method's conduction edge, 136 levels lay on average 0.53 eV higher in r²SCAN than in the RPA with G₀W₀'s edge, and 0.38 higher in HSE06 (20 and 14% of G₀W₀'s gap). DD-PBE0's and HISS's differed from the RPA's by 2 and 4% of it (root mean squares), though their gaps are 19 and 23% wider. None of those was a one-electron level, or that of a hydroxyl's own search. The following tests are of the same methods in amorphous In–Ga–Zn oxides, and not in this film. At 34 sites r²SCAN's search was repeated with twice the effort and another seed. Of their 60 forms, 49 kept their energy within 0.05 eV. Seven came out lower, by up to 0.4 eV (about 30% of r²SCAN's gap), and four higher, by up to 0.75. Forms in five compositions were relaxed again in cells eight times as large, in r²SCAN at the lower cutoff and with no new search. Some bare vacancies then gave their electrons to the band, and fell by 0.4 to 1.5 eV (30% of r²SCAN's gap or more), so the small cell can hold forms that a film wouldn't. They were all three neutral ones whose filled level lay within 0.3 eV of the conduction edge, three of 13 from there to 0.7, and seven of nine at +1 within 0.6, but none of 13 deeper forms. With electrons kept at the defect, 39 levels moved by 0.05 eV (root mean square; 4% of that gap), and 81 formation energies by 0.06, but 20 others, in which more than five atoms move over 0.5 Å, by 0.18 (15%). Where the ionised vacancy barely stays at its site, how far it settles depends on the search. ", "lab_check": "Nothing that this method gives for defects in this film has been checked against measurements. Against six measured amorphous oxides with Sn or Mg, HSE06's gaps were on average 31% too narrow, and HISS's and DD-PBE0's 12 and 15% off (root mean squares). What follows is of the same method in oxides of In, Ga and Zn alone. We found no measured thermodynamic level or formation energy of this defect in an amorphous film, so those and their trends with composition are unchecked. In crystalline ZnO, each method makes the vacancy deep, with no stable +1 charge, as is observed. Its filled level's depth there was 32% (1.0 eV) less than its absorption peak's energy in HSE06, which misses our bar of 0.8 eV, and 9 to 11% less in DD-PBE0 and HISS. With no bar set, 53 neutral vacancies' filled levels in amorphous InGaZnO₄ were compared with the mean optical depths of states in two sorts of transistor, which were put down to vacancies only by comparison with DFT. On average HSE06's were 17 and 31% too shallow, DD-PBE0's 36 and 13% too deep, and HISS's within 15%. HSE06's gap of amorphous InGaZnO₄ is 21% under measured ones, and DD-PBE0's and HISS's are 8 to 9% over.", "cell": {"atoms": "In36 Mg12 Zn24 O90", "side_Å": 12.83, "film's_density_g/cm³": 5.93}, "site": "cell 6, site 144 (InMg2Zn), an O that was chosen at random, apart from its cell's others", "that_O_in_the_perfect_film": {"its_metals_(and_how_many_O_each_has)": "Mg at 1.99 Å (5 O), Zn at 2.00 Å (4 O), Mg at 2.02 Å (5 O), In at 2.06 Å (6 O)", "Bader_charge_e": -1.41, "electron's_potential_energy_over_the_mean_at_O_eV": 0.42, "atoms_within_3.5_Å_xyz": "O 0.00 0.00 0.00; Mg 1.25 -1.42 -0.63; Zn -1.33 -0.71 1.32; Mg -1.41 1.11 -0.93; In 0.82 1.41 1.27; O -1.31 2.05 0.96; O -0.50 -2.62 -1.00; O 1.27 -0.70 -2.50; O 1.56 -2.11 1.26; O -0.28 0.13 2.90; O -2.14 -0.24 -2.24; O -0.47 2.50 -1.92; In 0.80 1.24 -3.03; O -3.23 -0.20 0.97; O 2.65 0.62 2.18; Zn -2.23 -2.10 -1.69"}, "cell's_gap_eV": {"r²SCAN": 1.14, "HSE06": 2.17, "DD-PBE0": 3.0, "HISS": 3.03, "HSE06, relaxed": 2.23}, "calculated_static_permittivity_in_the_correction": 13.3, "charges": [{"charge": "+2", "starting_structures": "29, of which 11 went to another place or bonding", "has_settled_at_another_O_site": {"its_metals_(and_how_many_O_each_has)": "Mg at 1.95 Å (4 O), Mg at 2.00 Å (5 O), In at 2.07 Å (5 O), Zn at 2.28 Å (5 O)", "Bader_charge_e": -1.46, "electron's_potential_energy_over_the_mean_at_O_eV": 0.78}, "from_the_chosen_site_Å": 2.89, "film's_change": {"furthest_move": "O by 2.01 Å", "move_over_0.5_Å": "3 O, 1 In and 1 Zn", "bonds_broken": "3 In–O, 1 Mg–O and 1 Zn–O", "bonds_made": "2 In–O, 3 Mg–O and 1 Zn–O"}, "atoms_within_3.5_Å_xyz": "O 0.90 -1.52 0.35; Mg -0.03 -0.72 1.83; O -0.53 1.13 1.55; Mg 1.37 -0.55 -1.34; In -0.44 2.15 -0.37; O 0.90 1.27 -1.88; Zn -0.83 -2.43 -0.15; O -1.76 -1.79 1.50; O 0.60 -1.70 -2.73; O -2.23 -1.91 -1.46; Zn -2.74 0.19 -1.81; O -3.28 0.50 0.15; O -1.67 2.05 -2.01; O 3.23 -0.46 -0.79", "formation_energy_eV": {"r²SCAN": 2.15, "HSE06": 2.3, "DD-PBE0": 3.04, "HISS": 3.22, "HSE06, relaxed": 2.35}, "of_which_the_images'_correction_in_r²SCAN_eV": 0.45, "formation_energy_at_the_chosen_site,_before_it_settles_eV": {"r²SCAN": 2.88, "HSE06": 2.99, "DD-PBE0": 3.73, "HISS": 3.89, "HSE06, relaxed": 3.03}}, {"charge": "+1", "starting_structures": "4, of which 3 gave electrons to the conduction band", "trapped_electrons": {"of_the_highest_filled_level": "In with 4 O has 27% (and gains 0.54 e), Mg with 4 O has 6% (and gains 0.02 e)", "closest_of_those_metals": "In–Mg at 3.27 Å, against 3.43 in the perfect film"}, "film's_change": {"furthest_move": "O by 0.71 Å", "move_over_0.5_Å": "2 O and 2 In", "bonds_broken": "1 In–O and 4 Zn–O", "bonds_made": "2 Zn–O"}, "trapped_electrons'_Kohn–Sham_level_eV": {"r²SCAN": -0.41, "HSE06": -0.84, "DD-PBE0": -1.58, "HISS": -1.28, "HSE06, relaxed": -0.91}, "formation_energy_eV": {"r²SCAN": 3.5, "HSE06": 3.49, "DD-PBE0": 3.89, "HISS": 4.24, "HSE06, relaxed": 3.54}, "of_which_the_images'_correction_in_r²SCAN_eV": 0.12}, {"charge": "0", "starting_structures": "35, of which 8 gave electrons to the conduction band", "trapped_electrons": {"of_the_highest_filled_level": "In with 3 O has 32% (and gains 1.06 e), Mg with 4 O has 6% (and gains 0.02 e)", "closest_of_those_metals": "In–Mg at 3.06 Å, against 3.43 in the perfect film"}, "film's_change": {"furthest_move": "In by 0.80 Å", "move_over_0.5_Å": "2 In, 1 O and 1 Zn", "bonds_broken": "1 In–O and 3 Zn–O", "bonds_made": "2 Zn–O"}, "atoms_within_3.5_Å_xyz": "In 1.37 1.27 0.69; Mg 1.53 -1.51 -0.58; Zn -1.57 -0.35 1.58; O -1.37 1.62 0.85; Mg -1.57 1.30 -1.08; O -0.39 -2.39 -0.87; O 1.45 -1.97 1.38; O 1.29 -0.81 -2.45; O -2.13 -0.21 -2.22; O -0.47 0.21 3.13; Zn -2.18 -1.91 -1.35; O -0.39 2.59 -1.89; In 0.84 1.21 -2.95; Zn 1.34 -0.71 3.07; O -1.40 -2.30 2.18", "trapped_electrons'_Kohn–Sham_level_eV": {"r²SCAN": -0.39, "HSE06": -0.85, "DD-PBE0": -1.59, "HISS": -1.23, "HSE06, relaxed": -0.97}, "formation_energy_eV": {"r²SCAN": 3.46, "HSE06": 3.2, "DD-PBE0": 3.24, "HISS": 3.62, "HSE06, relaxed": 3.2}}], "level_(+2/0)_from_the_conduction_edge_eV": {"r²SCAN": 0.66, "HSE06": 0.45, "DD-PBE0": 0.1, "HISS": 0.2, "HSE06, relaxed": 0.43}, "stable_charge_at_the_conduction_edge,_before_any_hop": {"r²SCAN": "+2", "HSE06": "+2", "DD-PBE0": "+2", "HISS": "+2", "HSE06, relaxed": "+2"}, "those_methods_agree_on_it": true, "levels_with_every_charge_at_the_chosen_site_eV": {"(+2/0)": {"r²SCAN": 0.29, "HSE06": 0.1, "DD-PBE0": -0.25, "HISS": -0.13, "HSE06, relaxed": 0.08}, "(+2/+1)": {"r²SCAN": 0.61, "HSE06": 0.49, "DD-PBE0": 0.15, "HISS": 0.35, "HSE06, relaxed": 0.51}, "(+1/0)": {"r²SCAN": -0.03, "HSE06": -0.28, "DD-PBE0": -0.64, "HISS": -0.62, "HSE06, relaxed": -0.34}}, "correlation_energy_U_there,_the_second_electron's_level_less_the_first's_eV": {"r²SCAN": -0.64, "HSE06": -0.78, "DD-PBE0": -0.8, "HISS": -0.97, "HSE06, relaxed": -0.84}, "notes": ["At charge +2, the film doesn't go back once the defect is undone, but in r²SCAN stays 0.14 eV over where it began.", "At charge +1, in r²SCAN, the highest filled level lies over the conduction edge or within 0.6 eV of it, so in a larger cell the band may take its electrons.", "At charge 0, r²SCAN's search found a way under 0.2 eV high on which it gives electrons to the conduction band.", "At charge +2, a plain relaxation, as the O left it, took the vacancy to another site, and lower than its form at the chosen site settled, so it settled from there instead."], "note_on_the_runs": "A run of rough relaxations has up to four, with the time of all and the steps of the longest.", "run_times": ["rough r²SCAN relaxations of a search, in our DFT code, 50 runs (161 to 162 atoms): 57 to 1,668 s each on 4 vCPUs (AMD EPYC, AMD EPYC 9755, Intel Xeon).", "relaxations with a learned potential, and not DFT, 2 runs (161 atoms): 7 s each on one shared H100.", "r²SCAN relaxation and single point, in our DFT code, 6 runs (161 to 162 atoms): 154 to 1,408 s each on 8 vCPUs (AMD EPYC, Intel Xeon, Intel Xeon 6975P-C).", "single points in HSE06, DD-PBE0, HISS, with the search for lower states, in our DFT code, 5 runs (161 to 162 atoms): 39 to 149 s each on one H100.", "HSE06 relaxation and single point, in our DFT code, 5 runs (161 to 162 atoms): 24 to 63 s each on one H100.", "the molecule O₂ in each method, in our DFT code (2 atoms): 48 s on one H200.", "r²SCAN force constants by finite differences, in our DFT code (162 atoms): 191 s on 8 vCPUs (AMD EPYC).", "single points in r²SCAN, HSE06, DD-PBE0, HISS, with the search for lower states, in our DFT code (162 atoms): 123 s on one H100.", "single points in HSE06, with the search for lower states, in our DFT code (162 atoms): 38 s on one H100."]}